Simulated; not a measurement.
{"formula": "PbNi2GeO6", "space_group": "R3", "property": "relaxed structure and formation energy", "method": {"name": "r²SCAN+U (U = 2.4 eV on Ni)", "program": "dft", "known_error": "On oxides and halides with a U in our tests, it missed measured formation enthalpies by 0.03 eV per atom and volumes by 1% on average. Its competing phases and elements may have used any of our builds. Put on one zero, their energies agreed within 0.13 meV per atom in nine of ten, but about one magnetic run in fifty ended in another state."}, "notes": ["A learned potential took the relaxation's first steps, and DFT finished it. No distortion of lower symmetry was looked for, except any that an order of spins or orbitals brings, so the crystal may be unstable against one.", "The values with spin–orbit coupling rest on a further run, with no atom moved and the spins started along c. All the others leave it out. In our tests on four compounds of Pb, formation energies lay 0.12 eV per atom below measured enthalpies on average without the coupling, and 0.03 below with it.", "The hull is built from a list of measured and predicted phases of these elements, in the same method. Most of those were relaxed by a learned potential and then loosely by DFT, which in a few left the potential's cell as it was.", "The energies of the metals with a U, and of O₂, F₂ and Cl₂, each have a shift that is fitted to measured formation enthalpies.", "A label such as Ni1 counts that element's sites, in the structure's order.", "The formation energy is relative to fcc Pb, Ni's fitted energy, diamond Ge and O₂'s fitted energy.", "Our list of phases has no other structure of this formula, so none was compared.", "In our tests on oxides of divalent Mn or Ni, the gap in r²SCAN with a U was mostly too narrow, by up to 1.8 eV.", "r²SCAN+U can choose the wrong magnetic order, or give one to a crystal that really has none."], "values": {"formation_energy_eV_per_atom": -1.365, "energy_above_hull_meV_per_atom": 65, "band_gap_eV": 0.78, "gap_is_direct": false, "least_direct_gap_eV": 0.82, "density_g_per_cm3": 7.66, "volume_Å3_per_atom": 10.69, "magnetic_order": "ferrimagnetic", "kind_of_order_is_decided_in_this_method": true, "net_moment_μB_per_formula_unit": 0.0, "formation_energy_with_spin_orbit_eV_per_atom": -1.34, "band_gap_with_spin_orbit_eV": 0.79, "dimensions_of_bonding": 3, "is_polar": true, "nearest_neighbours_Å": {"Ge–O": 1.87, "Ni–O": 2.01, "Pb–O": 2.11}, "neighbours": {"Pb": "6 O (3 at 2.11 and 3 at 2.30 Å) [PbO₆ octahedron, angles 78 to 105°]", "Ni1": "6 O (3 at 2.01 and 3 at 2.10 Å) [NiO₆ octahedron, angles 78 to 102°]", "Ni2": "6 O (3 at 2.06 and 3 at 2.10 Å) [NiO₆ octahedron, angles 74 to 102°]", "Ge": "6 O (3 at 1.87 and 3 at 1.98 Å) [GeO₆ octahedron, angles 79 to 101°]", "O1": "1 Ge at 1.87 Å, 2 Ni at 2.06 and 2.10 Å and 1 Pb at 2.30 Å", "O2": "1 Ge at 1.98 Å, 2 Ni at 2.01 and 2.10 Å and 1 Pb at 2.11 Å"}, "shortest_distances_of_other_pairs_Å": {"Ni–Ge": 2.85, "Pb–Ni": 2.88, "Pb–Ge": 3.7, "Ni–Ni": 3.71}, "lowest_mixture_of_other_formulas": [{"formula": "Ni2GeO4", "space_group": "Fd-3m", "share_of_atoms": 0.7, "formation_energy_eV_per_atom": -1.587, "structure_is_from": "the Materials Project"}, {"formula": "PbO2", "space_group": "P4_2/mnm", "share_of_atoms": 0.3, "formation_energy_eV_per_atom": -1.063, "structure_is_from": "the Materials Project"}], "energy_above_that_mixture_meV_per_atom": 65}, "structure": {"cell": {"a": 5.175, "c": 13.826}, "sites": [["Pb", "3a", 0, 0, 0], ["Ni", "3a", 0, 0, 0.208], ["Ni", "3a", 0, 0, 0.7152], ["Ge", "3a", 0, 0, 0.509], ["O", "9b", 0.0012, 0.3566, 0.7816], ["O", "9b", 0.0601, 0.6849, 0.2724]], "relaxed_in": "r²SCAN+U (U = 2.4 eV on Ni)", "before_relaxation": {"source": "a calculated one from the Alexandria database", "space_group": "R3", "cell": {"a": 5.24, "c": 13.994}, "sites": [["Pb", "3a", 0, 0, 0], ["Ni", "3a", 0, 0, 0.2088], ["Ni", "3a", 0, 0, 0.7157], ["Ge", "3a", 0, 0, 0.5086], ["O", "9b", 0.0026, 0.3564, 0.7817], ["O", "9b", 0.0604, 0.6849, 0.2724]]}}, "notes_on_the_results": {"notes": ["Through its 6 O, Pb shares a face with 1 Ni, edges with 3 Ni, and corners with 3 Ni and 6 Ge. Through its 6 O, Ni1 shares a face with 1 Pb, edges with 3 Ge, and corners with 3 Pb and 6 Ni (Ni–O–Ni 126 to 137°). Through its 6 O, Ni2 shares a face with 1 Ge, edges with 3 Pb, and corners with 6 Ni (Ni–O–Ni 126 to 137°) and 3 Ge. Through its 6 O, Ge shares a face with 1 Ni, edges with 3 Ni, and corners with 6 Pb and 3 Ni.", "Its opposed Ni moments are equal, as in an antiferromagnet, and it counts as ferrimagnetic only because no symmetry relates their sites.", "Occupations of the d shells' natural orbitals, out of 1 for each spin, with U = 2.4 eV on Ni: Ni1, majority 1.00 × 2, 0.99 × 3 and minority 0.99 × 3, 0.16 × 2; Ni2, majority 1.00 × 3, 0.99 × 2 and minority 0.99 × 3, 0.15 × 2.", "The band gap is indirect, from a point near k = (0.31, 0.11, 0.34) to Γ. Both edges of the gap belong to the spin of the positive moments. The least direct gap within one spin lies at Γ. Here k is in the reciprocal axes of the conventional cell."]}, "run_times": {"relaxation_and_ground_state": ["The learned potential PET-OMat, first guess at the structure, which DFT may not use (10 atoms): 7 s on 4 vCPUs (AMD EPYC).", "r²SCAN+U single point, 10 runs: from 6 s (10 atoms, 5×5×5 k-mesh, light settings) to 37 s (10 atoms, 392 k-points, spin-polarised) on 4 vCPUs (Intel Xeon), summing to 3.0 min.", "r²SCAN+U single point, 6 runs (spin-polarised): from 8 s (20 atoms, 64 k-points, light settings) to 24 s (10 atoms, 8×8×8 k-mesh) on 16 vCPUs, summing to 1.8 min.", "r²SCAN+U search for the lowest filling of the orbitals (10 atoms, 3×3×3 k-mesh, spin-polarised, light settings): 18 s on 4 vCPUs (Intel Xeon).", "r²SCAN+U relaxation, 3 runs (spin-polarised): from 24 s (20 atoms, 108 k-points, 6 steps) to 31 s (10 atoms, 6×6×6 k-mesh, 5 steps) on 16 vCPUs (Intel Xeon), summing to 84 s.", "r²SCAN+U single point with band energies, 2 runs (10 atoms, 392 k-points, spin-polarised): 15 s (bands at 25 k-points) and 30 s (bands at 248 k-points) on 16 vCPUs (Intel Xeon).", "r²SCAN+U single point with band energies (10 atoms, 5×5×5 k-mesh, bands at 14 k-points, spin-polarised): 15 s on 4 vCPUs (Intel Xeon).", "r²SCAN+U+SOC single point with band energies (10 atoms, 5×5×5 k-mesh, bands at 14 k-points): 16 s on 16 vCPUs (Intel Xeon).", "Together these used 81 vCPU-minutes."]}}